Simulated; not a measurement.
{"formula": "Mn3Pd2Au6", "space_group": "C2/m", "property": "relaxed structure and formation energy", "method": {"name": "r²SCAN", "program": "our DFT code", "known_error": "On magnetic metals in our tests, it missed measured formation enthalpies by 0.08 eV per atom and volumes by 2% on average. Its competing phases and elements may have used any of our builds. Put on one zero, their energies agreed within 0.13 meV per atom in nine of ten, but about one magnetic run in fifty ended in another state."}, "notes": ["The values with spin–orbit coupling rest on a further run, with no atom moved and the spins started along c. All the others leave it out. In our tests on six compounds, our DFT code and VASP differed by 0.01 eV per atom on average in the coupling's effect on the formation energy.", "The hull is built from a list of measured and predicted phases of these elements, in the same method. Most of those were relaxed by a learned potential and then loosely by DFT, which in a few left the potential's cell as it was.", "In our tests the cohesive energies of 22 transition metals missed by 0.4 eV per atom on average, and a compound carries its elements' errors in proportion.", "The states at the Fermi level are averaged over about 0.1 eV.", "A label such as Mn1 counts that element's sites, in the structure's order.", "The formation energy is relative to antiferromagnetic δ-Mn (lower in r²SCAN than its usual form), fcc Pd (ferromagnetic in r²SCAN, unlike the real metal; the moments lower that metal by about 10 meV per Pd atom) and fcc Au.", "Our list of phases has no other structure of this formula, so none was compared.", "r²SCAN can give a metal moments that are too large, or that the real one lacks, and can choose the wrong order."], "structure": {"cell": {"a": 12.208, "b": 4.753, "c": 7.32, "beta": 116.9}, "sites": [["Mn", "2a", 0, 0, 0], ["Mn", "4i", 0.3295, 0, 0.6756], ["Pd", "4i", 0.1728, 0, 0.8485], ["Au", "4i", 0.0812, 0, 0.4174], ["Au", "4i", 0.2627, 0, 0.2743], ["Au", "4i", 0.4278, 0, 0.1065]], "relaxed_in": "r²SCAN", "before_relaxation": {"source": "a calculated one from the Alexandria database", "space_group": "P-1", "cell": {"a": 4.752, "b": 6.618, "c": 7.395, "alpha": 64.25, "beta": 89.51, "gamma": 69.05}, "sites": [["Mn", "1a", 0, 0, 0], ["Mn", "2i", 0.3281, 0.3442, 0.6788], ["Pd", "2i", 0.1737, 0.6503, 0.8534], ["Au", "2i", 0.08, 0.8379, 0.4169], ["Au", "2i", 0.2655, 0.4689, 0.2805], ["Au", "2i", 0.4315, 0.1387, 0.111]]}}, "values": {"formation_energy_eV_per_atom": -0.25, "energy_above_hull_meV_per_atom": 82, "cohesive_energy_eV_per_atom": 3.74, "band_gap_eV": 0.0, "states_at_fermi_level_per_eV_per_atom": 0.28, "unenhanced_sommerfeld_coefficient_mJ_per_K2_per_mol_of_atoms": 0.66, "density_g_per_cm3": 13.67, "volume_Å3_per_atom": 17.22, "magnetic_order": "ferromagnetic", "kind_of_order_is_decided_in_this_method": true, "net_moment_μB_per_formula_unit": 13.37, "formation_energy_with_spin_orbit_eV_per_atom": -0.26, "band_gap_with_spin_orbit_eV": 0.0, "states_at_fermi_level_with_spin_orbit_per_eV_per_atom": 0.29, "dimensions_of_bonding": 3, "is_polar": false, "nearest_neighbours_Å": {"Mn–Au": 2.65, "Mn–Pd": 2.73, "Au–Au": 2.75}, "neighbours": {"Mn1": "8 Au (2 at 2.75, 4 at 2.77 and 2 at 2.91 Å) and 2 Pd at 2.79 Å", "Mn2": "8 Au at 2.65 to 2.82 Å and 1 Pd at 2.73 Å", "Pd": "2 Mn at 2.73 and 2.79 Å, 8 Au at 2.76 to 2.83 Å and 2 Pd at 3.21 Å [distorted anticuboctahedron]", "Au1": "6 Au (1 at 2.75, 1 at 2.85 and 4 at 3.24 Å), 4 Mn (2 at 2.75 and 2 at 2.82 Å) and 2 Pd at 2.82 and 2.83 Å", "Au2": "4 Mn (1 at 2.67, 2 at 2.72 and 1 at 2.91 Å), 3 Pd (2 at 2.78 and 1 at 2.80 Å) and 4 Au (1 at 2.79, 1 at 2.85 and 2 at 3.24 Å)", "Au3": "4 Mn (1 at 2.65, 2 at 2.77 and 1 at 2.82 Å), 3 Pd (2 at 2.76 and 1 at 2.82 Å) and 4 Au (1 at 2.79, 1 at 2.83 and 2 at 3.24 Å)"}, "shortest_distances_of_other_pairs_Å": {"Mn–Mn": 3.34}, "lowest_mixture_of_other_formulas": [{"formula": "MnPdAu2", "space_group": "I-4m2", "share_of_atoms": 0.727, "formation_energy_eV_per_atom": -0.345, "structure_is_from": "OQMD"}, {"formula": "MnAu2", "space_group": "I4/mmm", "share_of_atoms": 0.273, "formation_energy_eV_per_atom": -0.299, "structure_is_from": "the Materials Project"}], "energy_above_that_mixture_meV_per_atom": 82}, "notes_on_the_results": {"notes": ["DFT reaches this structure both by itself and after a learned potential has taken the relaxation's first steps. No distortion of lower symmetry was looked for, except any that an order of spins or orbitals brings, so the crystal may be unstable against one.", "The crystal's relaxation began in space group P-1 with 11 atoms in the primitive cell, and ended within 0.03 Å of the higher symmetry of space group C2/m."]}, "run_times": {"relaxation_and_ground_state": ["The learned potential PET-OMat, first guess at the structure, which DFT may not use (11 atoms): 9 s on 4 vCPUs (AMD EPYC).", "Our DFT code, r²SCAN single point, 2 runs (11 atoms, 60 k-points, spin-polarised): 42 s each on 4 vCPUs (Intel Xeon).", "Our DFT code, r²SCAN single point, 22 runs (spin-polarised, light settings): from 14 s (11 atoms, 320 k-points) to 2.9 min (44 atoms, 80 k-points) on 16 vCPUs, summing to 20 min.", "Our DFT code, r²SCAN relaxation, 5 runs (spin-polarised): from 11 s (11 atoms, 80 k-points, 5 steps) to 3.3 min (22 atoms, 280 k-points, 5 steps) on 16 vCPUs, summing to 9.9 min.", "Our DFT code, r²SCAN single point with band energies, 2 runs (11 atoms, 560 k-points, bands at 317 k-points, spin-polarised): 2.0 to 2.4 min each on 16 vCPUs.", "Our DFT code, r²SCAN single point with density of states (11 atoms, 120 k-points, 960-point k-mesh for the density of states, spin-polarised): 33 s on 16 vCPUs (Intel Xeon).", "Our DFT code, r²SCAN+SOC single point with density of states (11 atoms, 120 k-points, 960-point k-mesh for the density of states): 3.9 min on 16 vCPUs (Intel Xeon).", "Together these used 11 vCPU-hours."]}}